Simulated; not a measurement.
{"formula": "In2CrSnCl6", "space_group": "P-1", "property": "magnetic ground state among collinear orders", "method": {"name": "r²SCAN+U+rVV10 (U = 1 eV on Cr)", "program": "dft", "known_error": "On oxides and halides with a U in our tests, it told rightly whether a magnet has a net moment or is an antiferromagnet in 158 of 184, missed measured ordered moments by 0.3 μB on average, and gave an order to 10 of 11 that really have none. Its competing phases and elements may have used any of our builds. Put on one zero, their energies agreed within 0.13 meV per atom in nine of ten, but about one magnetic run in fifty ended in another state."}, "notes": ["The moments are spins alone, and a site's is that within a sphere whose radius is about 0.4 of its atom's shortest bond.", "The values with spin–orbit coupling rest on a further run, with no atom moved and the spins started along c. All the others leave it out.", "In our tests on five chlorides and bromides, the gap in r²SCAN with a U was up to 1.5 eV too narrow.", "With a U, an order of the d orbitals can distort a crystal far more than it really does."], "caution": "Some of these results are doubtful; see the notes after them.", "values": {"magnetic_order": "antiferromagnetic", "kind_of_order_is_decided_in_this_method": true, "net_moment_μB_per_formula_unit": 0.0, "site_moments_μB": {"Cr": [3.43, -3.43]}, "with_spin_orbit": {"sizes_of_spin_moments_μB": {"Cr": 3.43}}, "without_it_on_the_same_k_points": {"sizes_of_spin_moments_μB": {"Cr": 3.43}}, "list_of_orders": [{"order": "the ground state's order (spins opposed in all of the Cr–Cr pairs at 7.06 Å, none at 7.10 Å and all at 7.28 Å)", "energy_meV_per_magnetic_atom": -3.1}, {"order": "spins opposed in none of the Cr–Cr pairs at 7.06 Å, all at 7.10 Å and none at 7.28 Å", "energy_meV_per_magnetic_atom": -2.6}, {"order": "spins opposed in none of the Cr–Cr pairs at 7.06 Å, all at 7.10 Å and all at 7.28 Å", "energy_meV_per_magnetic_atom": -2.1}, {"order": "spins opposed in all of the Cr–Cr pairs at 7.06 Å, all at 7.10 Å and all at 7.28 Å", "energy_meV_per_magnetic_atom": -2.0}, {"order": "parallel spins", "energy_meV_per_magnetic_atom": 0}]}, "structure": {"cell": {"a": 7.059, "b": 7.104, "c": 7.281, "alpha": 119.02, "beta": 116, "gamma": 90.66}, "sites": [["In", "2i", 0.2253, 0.7665, 0.4993], ["Cr", "1a", 0, 0, 0], ["Sn", "1e", 0.5, 0.5, 0], ["Cl", "2i", 0.1541, 0.6951, 0.9821], ["Cl", "2i", 0.2078, 0.2018, 0.4974], ["Cl", "2i", 0.3167, 0.1809, 0.0402]], "relaxed_in": "r²SCAN+U+rVV10 (U = 1 eV on Cr)", "starting_structure": "a calculated one from the Alexandria database"}, "ground_state": {"method": "r²SCAN+U+rVV10", "program": "dft", "energy_above_hull_meV_per_atom": 67}, "notes_on_the_results": {"notes": ["By their coarse meshes of k-points, the list's energies can be several meV off.", "The crystal's relaxation began in space group R-3 with 10 atoms in the primitive cell, and didn't keep that symmetry.", "Spins are opposed in all of the Cr–Cr pairs at 7.06 Å and in none at 7.10 Å. The spins form alternating (1 0 −1) layers, 5.8 Å apart. With its spins parallel, the net moment is 4.00 μB per formula unit, which counts the spin outside the spheres too.", "This is the lowest state found from eight collinear starts. The list's distances and energies, per Cr, are from rougher runs with fewer k-points, on the structure relaxed from parallel spins. With the full k-points, and relaxed only where that promised a gain, this state lies 3.1 meV per Cr below parallel spins. Relaxing this order promised next to no gain, so its structure is the one to which the parallel start relaxed. In rougher runs, whose k-points may differ, another magnetic order lies only 1.1 meV per Cr above the one that is given, and has a gap in r²SCAN+U+rVV10 that is about 0.4 eV narrower. The list leaves out further states, from −1.8 up.", "The electrons with a U may settle in several states, and this is the lowest that a search found in this cell. The orbitals with a U have less symmetry than the starting structure, and the atoms were free to follow. A run that starts from free atoms' orbitals, with high parallel spins, ends instead in a metal. That lies 5 meV per atom above the lowest state that a search of the orbitals finds, with both on a starting guess that a learned potential had relaxed and DFT hadn't."]}}